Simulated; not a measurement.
{"material": "amorphous SiO₂/largely crystalline HfO₂ with an oxide layer of 50% Cs and 50% Nb", "family": "dipole layers between amorphous silica and largely crystalline hafnia", "design": {"dopant": "Cs", "codopant": "Nb", "share": 50}, "added_cations_1e14_per_cm2": {"Cs": 3.63, "Nb": 3.63}, "method": "Learned potentials made this structure. NEP89 quenched the two films, and PET-MAD relaxed them, and then, with every mass set to 25 u, melted the middle of the stack at 5000 K, held it at 3200 K for 4.5 ps, cooled it to 1400 K in 9 ps and then to 100 K, and relaxed it. r²SCAN at 500 eV (PAW, Γ point, dipole correction) then relaxed it for up to 12 steps, towards 0.12 eV/Å. Atoms tagged 0 stayed where the potentials put them, and those tagged 2 moved as one body. The undoped stacks' and crystalline oxides' values were calculated beforehand in the DFT code, with the same PAW files. A threshold shift is the vacuum step of a blank, which is the same stack with a layer of HfO₂, less this stack's.", "check_against_measurements": "This method missed its check: for six elements, differences between mean shifts were 0.32 V off, where 0.25 was allowed and predicting no change gives 0.44. That supports a large change's direction, and not its size. The other quantities are unchecked. No measured shift was compared for Cs. No measured shift was compared for Nb.", "limits": "There is no silicon channel, gate metal or fixed charge, and the layer was put at the interface by hand. The potentials have no explicit long-range electrostatics. PET-MAD's energies favour large dipoles more than r²SCAN's do, so it probably exaggerates differences between layers. The slab's free faces can set its gap. The melt's height is fixed by an assumed volume for each oxide, which the added thickness mostly repeats.", "note": "This is one small glass. Its step scatters from glass to glass by 0.6 to 1.2 V, depending on the layer, so only the mean of many is a prediction. A state's shares are as the DFT code divides it among the atoms, and another division would give other shares.", "zero_of_the_shifts": "The blank only adds HfO₂ to HfO₂, which should shift nothing, yet its vacuum step lies 0.26 ± 0.05 V from that of the stack with no layer, for an unknown cause. So the zero of these shifts is unsure by about that much, and those from the blank were mostly more negative than the measured ones.", "threshold_shift_of_all_cells_V": {"mean": -1.12, "standard_error": 0.103, "cells": 126, "mean_from_the_stack_with_no_layer": -0.86}, "r2SCAN": {"vacuum_step_hafnia_less_silica_eV": -0.991, "slab_gap_eV": 2.793, "highest_filled_state_shares": {"O": 0.94, "Si": 0.06, "Hf": 0.0, "Nb": 0.0, "Cs": 0.0}, "lowest_empty_state_shares": {"O": 0.31, "Si": 0.0, "Hf": 0.07, "Nb": 0.62, "Cs": 0.0}, "threshold_shift_V": -0.711, "largest_force_left_eV_per_angstrom": 0.088, "dopants": {"Cs": {"effective_coordination_number": 4.98, "oxygen_bond_angstrom": 3.12, "share_of_its_oxygens_on_Si": 0.37, "share_of_its_oxygens_on_Hf": 0.42}, "Nb": {"effective_coordination_number": 4.33, "oxygen_bond_angstrom": 1.922, "share_of_its_oxygens_on_Si": 0.06, "share_of_its_oxygens_on_Hf": 0.65}}, "Si_O_Si_bridges": 47, "oxygens_on_one_Si": 2, "O_O_bonds": 0}, "structure_from_the_learned_potentials": {"cell_angstrom": [10.5, 10.5, 30.0], "elements": "O O O O O Si Si Si Si O Si Si O O O O O O O O Si Si O O Si Si O O O O Si O O Si Si O O Si O O Si Si Si Si O Si O O O O O O Si Si O O O Si O O O O O Si O O O O O Si O O Hf O Hf Hf Hf Hf O O O O O O O O O O O Hf O O O O O O O O O O O O O O Hf Hf Hf O O O O O Hf Hf Hf O O O O O Hf Hf Hf Hf Hf Hf O Hf O Hf Hf O O O O O Hf Hf O O Hf O O O O Nb O O O O O Cs Cs Nb Cs O O O Cs O Nb Nb O O", "tags": "01101001111001001110010101100011110000111111101110000111000000000011100122111121112121122122212112121221121221212121121212212222112211112122211211111111111111111111", "positions_angstrom": [[1.5, 6.109, 8.54], [10.051, 2.172, 11.722], [0.074, 10.024, 11.793], [9.453, 1.032, 5.213], [10.038, 7.506, 12.049], [4.208, 8.184, 6.218], [9.647, 2.476, 6.008], [9.123, 6.332, 11.359], [0.612, 8.53, 11.351], [3.612, 9.38, 10.311], [7.588, 3.664, 9.338], [3.072, 6.487, 8.407], [7.533, 4.379, 7.909], [9.605, 4.889, 12.003], [8.498, 3.562, 5.595], [2.8, 2.696, 7.532], [2.357, 1.639, 9.875], [1.261, 3.837, 10.765], [4.925, 7.711, 11.851], [9.347, 2.106, 7.571], [7.524, 4.675, 6.323], [10.188, 3.667, 11.045], [7.769, 8.031, 7.652], [3.946, 3.576, 10.796], [6.704, 9.218, 7.682], [0.202, 7.004, 8.874], [7.535, 6.636, 11.422], [3.265, 4.152, 5.448], [8.193, 6.123, 5.938], [9.105, 8.671, 5.412], [2.519, 2.753, 11.124], [6.186, 2.674, 12.013], [9.443, 0.5, 9.662], [6.784, 1.462, 11.102], [9.963, 10.041, 5.724], [0.976, 9.902, 5.205], [5.645, 8.907, 6.497], [2.952, 1.328, 8.397], [5.602, 0.378, 11.013], [2.473, 2.212, 12.589], [6.137, 6.682, 12.3], [3.544, 7.936, 11.03], [9.57, 0.696, 11.245], [5.409, 3.973, 11.332], [9.572, 6.299, 9.792], [2.338, 2.895, 5.976], [8.027, 0.67, 11.81], [3.516, 6.734, 9.952], [6.424, 4.449, 10.148], [3.351, 7.867, 7.571], [0.69, 3.065, 5.843], [9.98, 10.101, 7.347], [4.397, 5.188, 6.086], [4.89, 10.167, 9.751], [5.923, 9.119, 9.096], [5.421, 5.216, 12.365], [5.934, 4.643, 5.883], [2.359, 10.478, 5.82], [3.961, 5.355, 7.654], [3.424, 9.337, 5.398], [2.252, 0.192, 7.452], [2.692, 1.472, 5.226], [4.458, 0.77, 8.66], [8.807, 7.499, 6.545], [10.143, 7.243, 7.408], [4.354, 6.725, 5.471], [0.621, 8.335, 9.737], [9.13, 3.699, 9.824], [7.175, 2.087, 9.637], [9.003, 0.622, 8.128], [7.481, 0.161, 7.698], [2.12, 8.107, 11.884], [3.938, 5.065, 24.366], [5.088, 3.314, 24.791], [8.326, 8.458, 20.744], [8.33, 1.561, 20.746], [8.305, 5.116, 20.742], [5.665, 10.379, 19.45], [10.338, 3.323, 24.795], [1.479, 1.55, 19.071], [4.038, 6.861, 20.834], [1.51, 3.234, 21.15], [2.646, 3.321, 24.742], [9.368, 6.797, 21.087], [5.408, 5.065, 22.977], [9.641, 8.253, 19.061], [7.089, 8.464, 19.124], [5.407, 8.566, 22.975], [10.334, 10.322, 24.79], [8.218, 8.894, 17.412], [7.893, 10.321, 24.74], [7.935, 8.57, 22.783], [5.409, 1.568, 22.972], [6.644, 7.193, 13.707], [2.643, 10.318, 24.737], [1.029, 6.686, 17.545], [4.432, 1.544, 19.087], [2.687, 1.573, 22.782], [4.231, 7.586, 15.19], [2.685, 8.572, 22.778], [1.781, 4.716, 19.082], [5.085, 10.317, 24.787], [5.083, 6.815, 24.79], [6.809, 6.819, 21.103], [5.557, 3.305, 19.52], [1.273, 10.323, 23.264], [2.924, 1.503, 20.63], [7.936, 5.069, 22.785], [10.334, 6.819, 24.791], [4.116, 10.35, 20.923], [7.891, 6.824, 24.741], [4.538, 8.67, 19.121], [6.527, 3.317, 23.265], [0.323, 10.288, 19.089], [1.277, 3.324, 23.267], [9.392, 1.852, 18.778], [1.676, 8.803, 19.062], [7.938, 1.572, 22.784], [6.865, 10.268, 21.114], [7.895, 3.321, 24.742], [3.005, 5.048, 20.638], [3.936, 8.566, 24.363], [9.186, 8.57, 24.368], [5.552, 6.871, 19.416], [6.523, 6.817, 23.266], [9.189, 5.069, 24.369], [2.642, 6.822, 24.733], [3.941, 1.567, 24.366], [1.557, 6.779, 20.862], [0.353, 3.314, 19.496], [6.524, 10.318, 23.265], [0.158, 8.572, 22.978], [4.029, 3.265, 20.912], [6.79, 3.487, 21.162], [8.821, 3.798, 16.952], [5.78, 6.655, 17.398], [9.19, 1.572, 24.369], [2.978, 8.659, 20.604], [0.159, 1.576, 22.979], [2.687, 5.067, 22.78], [1.272, 6.821, 23.262], [1.564, 10.352, 21.115], [6.333, 3.201, 17.46], [0.157, 5.071, 22.976], [9.376, 3.304, 20.939], [0.42, 6.749, 19.186], [6.629, 5.279, 15.515], [8.035, 1.517, 15.696], [6.904, 1.715, 19.44], [4.506, 5.051, 19.177], [6.957, 8.798, 15.829], [1.273, 8.266, 15.19], [0.155, 2.468, 14.633], [5.941, 7.246, 15.52], [3.39, 4.765, 16.479], [9.881, 10.024, 17.293], [9.385, 10.319, 20.559], [7.079, 5.132, 19.094], [5.408, 0.483, 14.292], [9.788, 5.134, 19.212], [7.815, 1.954, 17.381], [7.577, 5.175, 17.108], [8.477, 6.812, 16.999], [7.022, 0.084, 17.729]]}, "structure_after_r2SCAN": {"cell_angstrom": [10.5, 10.5, 30.0], "elements": "O O O O O Si Si Si Si O Si Si O O O O O O O O Si Si O O Si Si O O O O Si O O Si Si O O Si O O Si Si Si Si O Si O O O O O O Si Si O O O Si O O O O O Si O O O O O Si O O Hf O Hf Hf Hf Hf O O O O O O O O O O O Hf O O O O O O O O O O O O O O Hf Hf Hf O O O O O Hf Hf Hf O O O O O Hf Hf Hf Hf Hf Hf O Hf O Hf Hf O O O O O Hf Hf O O Hf O O O O Nb O O O O O Cs Cs Nb Cs O O O Cs O Nb Nb O O", "tags": "01101001111001001110010101100011110000111111101110000111000000000011100122111121112121122122212112121221121221212121121212212222112211112122211211111111111111111111", "positions_angstrom": [[1.5, 6.109, 8.54], [10.08, 2.196, 11.687], [0.111, 10.034, 11.771], [9.453, 1.032, 5.213], [10.069, 7.515, 12.063], [4.208, 8.184, 6.218], [9.647, 2.476, 6.008], [9.14, 6.352, 11.396], [0.649, 8.529, 11.371], [3.657, 9.371, 10.34], [7.608, 3.688, 9.35], [3.072, 6.487, 8.407], [7.533, 4.379, 7.909], [9.637, 4.889, 11.991], [8.498, 3.562, 5.595], [2.8, 2.696, 7.532], [2.371, 1.653, 9.875], [1.287, 3.875, 10.69], [4.939, 7.68, 11.912], [9.347, 2.106, 7.571], [7.524, 4.675, 6.323], [10.226, 3.686, 11.007], [7.769, 8.031, 7.652], [3.991, 3.577, 10.804], [6.704, 9.218, 7.682], [0.197, 7.01, 8.886], [7.561, 6.656, 11.589], [3.265, 4.152, 5.448], [8.193, 6.123, 5.938], [9.105, 8.671, 5.412], [2.532, 2.79, 11.11], [6.234, 2.68, 12.038], [9.438, 0.5, 9.661], [6.816, 1.478, 11.109], [9.963, 10.041, 5.724], [0.976, 9.902, 5.205], [5.645, 8.907, 6.497], [2.952, 1.328, 8.397], [5.648, 0.386, 11.001], [2.419, 2.31, 12.586], [6.141, 6.674, 12.438], [3.577, 7.922, 11.049], [9.61, 0.706, 11.241], [5.444, 3.979, 11.364], [9.541, 6.336, 9.809], [2.338, 2.895, 5.976], [8.065, 0.691, 11.825], [3.55, 6.74, 9.943], [6.469, 4.476, 10.19], [3.351, 7.867, 7.571], [0.69, 3.065, 5.843], [9.98, 10.101, 7.347], [4.397, 5.188, 6.086], [4.909, 10.174, 9.756], [5.932, 9.119, 9.095], [5.458, 5.19, 12.434], [5.934, 4.643, 5.883], [2.359, 10.478, 5.82], [3.961, 5.355, 7.654], [3.424, 9.337, 5.398], [2.252, 0.192, 7.452], [2.692, 1.472, 5.226], [4.458, 0.77, 8.66], [8.807, 7.499, 6.545], [10.143, 7.243, 7.408], [4.354, 6.725, 5.471], [0.638, 8.328, 9.75], [9.16, 3.728, 9.794], [7.198, 2.109, 9.646], [9.003, 0.622, 8.128], [7.481, 0.161, 7.698], [2.152, 8.089, 11.882], [4.055, 5.126, 24.802], [5.205, 3.375, 25.227], [8.438, 8.524, 21.188], [8.419, 1.645, 21.182], [8.432, 5.181, 21.193], [5.792, 10.422, 19.854], [10.455, 3.385, 25.231], [1.615, 1.626, 19.534], [4.175, 6.92, 21.225], [1.647, 3.315, 21.585], [2.763, 3.383, 25.178], [9.486, 6.859, 21.532], [5.525, 5.126, 23.413], [9.796, 8.361, 19.555], [7.226, 8.512, 19.542], [5.524, 8.628, 23.411], [10.451, 10.384, 25.226], [8.399, 8.941, 17.845], [8.009, 10.382, 25.177], [8.051, 8.632, 23.219], [5.526, 1.63, 23.408], [6.557, 7.149, 13.896], [2.76, 10.38, 25.174], [1.167, 6.805, 17.992], [4.56, 1.604, 19.5], [2.804, 1.635, 23.219], [4.513, 7.636, 15.672], [2.802, 8.634, 23.214], [1.886, 4.798, 19.523], [5.202, 10.378, 25.224], [5.2, 6.876, 25.226], [6.921, 6.876, 21.524], [5.691, 3.359, 19.927], [1.39, 10.385, 23.701], [3.06, 1.572, 21.062], [8.053, 5.131, 23.222], [10.451, 6.881, 25.227], [4.242, 10.404, 21.322], [8.008, 6.885, 25.177], [4.666, 8.712, 19.498], [6.643, 3.379, 23.701], [0.421, 10.382, 19.612], [1.393, 3.385, 23.703], [9.528, 1.868, 19.277], [1.834, 8.936, 19.475], [8.055, 1.634, 23.22], [6.961, 10.331, 21.533], [8.012, 3.382, 25.178], [3.139, 5.108, 21.06], [4.052, 8.628, 24.8], [9.303, 8.631, 24.805], [5.696, 6.915, 19.801], [6.639, 6.878, 23.702], [9.306, 5.131, 24.806], [2.758, 6.883, 25.17], [4.058, 1.628, 24.802], [1.683, 6.866, 21.272], [0.468, 3.378, 19.95], [6.641, 10.38, 23.701], [0.274, 8.634, 23.415], [4.172, 3.329, 21.328], [6.922, 3.493, 21.581], [9.024, 3.79, 17.461], [6.02, 6.636, 17.757], [9.306, 1.634, 24.806], [3.109, 8.717, 21.016], [0.276, 1.637, 23.415], [2.804, 5.128, 23.217], [1.388, 6.882, 23.698], [1.68, 10.418, 21.552], [6.515, 3.269, 17.865], [0.274, 5.132, 23.413], [9.504, 3.372, 21.392], [0.532, 6.806, 19.623], [7.043, 5.338, 15.87], [8.164, 1.585, 16.099], [7.031, 1.75, 19.811], [4.628, 5.103, 19.575], [7.331, 8.706, 16.127], [2.07, 8.994, 16.372], [-0.178, 3.01, 14.649], [6.227, 7.209, 15.835], [3.403, 4.965, 16.891], [10.01, 10.112, 17.775], [9.484, 10.392, 21.074], [7.205, 5.165, 19.546], [6.006, 0.298, 14.419], [9.901, 5.197, 19.658], [7.97, 1.993, 17.799], [7.801, 5.218, 17.583], [8.721, 6.822, 17.577], [7.154, 0.096, 18.098]]}, "run_times": ["melt and quench of 2 cells with the learned potential PET-MAD, 64 runs (164 atoms): 2,175 to 7,073 s each on 4 vCPUs (AMD EPYC, Intel Xeon).", "r²SCAN relaxation, 127 runs (164 atoms): 113 to 1,420 s each on 16 vCPUs (AMD EPYC, Intel Xeon).", "HSE06 single point, 4 runs (164 atoms): 481 to 994 s each on 16 vCPUs (AMD EPYC, Intel Xeon)."]}